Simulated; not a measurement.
{"formula": "NdCo2Si2", "space_group": "I4/mmm", "property": "orbital make-up of the electronic states", "method": {"name": "r²SCAN, with Löwdin's projections of the states", "program": "our DFT code", "known_error": "In our tests on 61 crystals, our DFT code and VASP agreed within 0.05 eV on a centre and 1 point on a share nine times in ten, but another choice of orbitals often changes a share by 10 to 60% of itself, and typically moves a centre by 0.1 eV, or by 0.3 for an early metal's d and 0.7 for a metal's p."}, "notes": ["Our DFT code projects the states on free atoms' orbitals, made orthogonal by Löwdin's method, and our own script averages over energy, so counts and shares are approximate.", "A shell's centre is the mean energy of the middle 80% of its filled states, over all its element's atoms, and its marks are the means around their 10% and 90% points. Its count includes its share of the bonds, so a formally empty shell has one too.", "Energies are from the Fermi level, and states are counted down to −12 eV, or −17 for Nd 5d and Si 3p. A shell may have gaps between its marks, so its centre is a mean and needn't be a level. Weight in a distant band can pull a mark far out, and the centre too.", "Densities of states are of both spins, and are converged to about 5%, except beside narrow peaks and in dips. Those at the Fermi level are averaged over about 0.1 eV, so beside a steep edge they take in its tail.", "The rest of the states lies in shells that aren't named, such as most elements' outer s, or in no orbital, as between the atoms. Most metals' empty p shells aren't projected on, so their neighbours' counts and shares take in part of that weight.", "The d shell of Nd is wide enough to take in part of the neighbours' states, so its weight in the filled states and at the Fermi level can be too high.", "The remaining notes are on the crystal's structure and ground state.", "Nd is calculated as trivalent, with its 4f electrons held in the core, so their moment and levels are left out. Its PAW file is pslibrary's, regenerated with an added f projector that was set by agreement with VASP.", "r²SCAN puts the magnetic metals Cr, Fe and Co too low in energy beside many of their compounds, so one that has been made can seem unstable, most of all where that element is among its competing phases."], "values": {"filled_shells": {"Nd 5d": {"electrons_per_atom": 2.4, "centre_eV": -2.94, "lower_mark_eV": -8.0, "upper_mark_eV": -0.4}, "Co 3d": {"electrons_per_atom": 8.0, "centre_eV": -2.13, "lower_mark_eV": -3.8, "upper_mark_eV": -1.0}, "Si 3p": {"electrons_per_atom": 2.9, "centre_eV": -3.52, "lower_mark_eV": -5.8, "upper_mark_eV": -1.5}}, "states_at_the_fermi_level_per_eV_per_atom": 0.47, "mean_states_per_eV_per_atom_in_ranges_from_the_fermi_level": {"−1.5 to 0 eV": 0.78, "−0.3 to 0 eV": 0.4, "0 to 0.3 eV": 0.7, "0 to 1.5 eV": 0.57}, "shares_at_the_fermi_level_percent": {"Co 3d": 54, "Nd 5d": 22, "Si 3p": 16, "the rest": 9}, "states_at_the_fermi_level_per_eV_per_atom_of_its_element": {"Nd 5d": 0.51, "Co 3d": 0.63, "Si 3p": 0.18}}, "structure": {"cell": {"a": 3.91, "c": 10.004}, "sites": [["Nd", "2a", 0, 0, 0], ["Co", "4d", 0, 0.5, 0.25], ["Si", "4e", 0, 0, 0.3651]], "relaxed_in": "r²SCAN", "starting_structure": "a measured one from the Crystallography Open Database"}, "ground_state": {"method": "r²SCAN", "program": "our DFT code", "energy_above_hull_meV_per_atom": 5, "magnetic_order_without_4f_moments": "none"}, "notes_on_the_results": {"notes": ["Within 1.5 eV of the Fermi level the density of states, per eV and atom and averaged over about 0.1 eV, is highest (1.73) at the lower end of that range. Within 1.5 eV of the Fermi level it is lowest (0.22) at the upper end of that range.", "The remaining notes are on the crystal's structure and ground state.", "The crystal lies 5 meV per atom above another structure of this formula, one from the Materials Project in space group I4/mmm, which starts out like this one and relaxes to a lower minimum."]}, "run_times": {"this_property": ["Our DFT code, r²SCAN single point with density of states (5 atoms, 10×10×10 k-mesh, 18×18×18 k-mesh for the density of states): 29 s on 4 vCPUs (AMD EPYC)."]}}